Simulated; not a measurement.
{"series": "GaN with 12 Be on cation sites and 12 X on cation sites, in a cell of 48 formula units, stress-free", "what_changes": "the element X", "about": "These values are gathered from the members' own records, and the series may have further members that aren't given here. A pair of members is compared in the methods that have both. The methods disagree on it if two put it in opposite orders, each by more than any stated margin, and it's otherwise too close to tell if one is within that margin. Signs are counted likewise. A percentage is null where the mean size is within the margin. Agreement between methods doesn't show that they're right.", "quantities": [{"quantity": "the rock salt phase's energy over the wurtzite phase's, in meV per formula unit", "methods_and_checks": ["DFT, from structures that the learned potential PET-MAD proposed. Each semilocal functional has its own relaxations, and any other method is a single point on those of r²SCAN+rVV10. Rock salt's cations are always quasi-random. The nearest checks against measurements follow, for r²SCAN+rVV10. The dopant's share past which rock salt is lower than wurtzite, against where it first appears in films: 33% off on 4 values (mark 25%). This missed our marks. It's 49% against 35 to 40% in AlScN, 37% against 58% in ZnMgO, and 19% against 30% in AlCrN."], "members": [{"member": "Zr", "note": "Its own record lists a doubt. In r²SCAN, the rock salt phase distorted past our own limit of 0.40 Å rms. In PBEsol, the rock salt phase distorted past our own limit of 0.40 Å rms.", "r²SCAN+rVV10": 433.4, "LDA": 403.0, "HSE06": 455.6}, {"member": "Hf", "note": "Its own record lists a doubt. In r²SCAN, the rock salt phase distorted past our own limit of 0.40 Å rms.", "r²SCAN+rVV10": 407.0, "PBEsol": 382.0, "LDA": 388.0, "HSE06": 426.4}, {"member": "Si", "note": "Its own record lists a doubt. In r²SCAN, the rock salt phase distorted past our own limit of 0.40 Å rms.", "r²SCAN+rVV10": 863.1, "PBEsol": 777.7, "LDA": 792.2, "HSE06": 870.1}, {"member": "Ge", "note": "No value, as the rock salt phase distorted past our own limit of 0.40 Å rms."}, {"member": "Sn", "note": "No value, as the rock salt phase distorted past our own limit of 0.40 Å rms."}], "agreement": {"margin": 2.0, "all methods": {"on_each_member's_sign": {"agree": 3, "disagree": 0}, "on_each_pair's_order": {"agree": 3, "disagree": 0}}, "LDA against r²SCAN+rVV10": {"on_each_member's_sign": {"agree": 3, "disagree": 0}, "on_each_pair's_order": {"agree": 3, "disagree": 0}, "mean_difference": -40.1, "mean_absolute_difference_as_percent_of_the_mean_size": 7.1, "mean_absolute_difference_in_changes_between_members_as_percent_of_their_mean_size": 11.4}, "HSE06 against r²SCAN+rVV10": {"on_each_member's_sign": {"agree": 3, "disagree": 0}, "on_each_pair's_order": {"agree": 3, "disagree": 0}, "mean_difference": 16.2, "mean_absolute_difference_as_percent_of_the_mean_size": 2.9, "mean_absolute_difference_in_changes_between_members_as_percent_of_their_mean_size": 3.3}, "PBEsol against r²SCAN+rVV10": {"on_each_member's_sign": {"agree": 2, "disagree": 0}, "on_each_pair's_order": {"agree": 1, "disagree": 0}, "mean_difference": -55.2, "mean_absolute_difference_as_percent_of_the_mean_size": 8.7, "mean_absolute_difference_in_changes_between_members_as_percent_of_their_mean_size": 13.2}}}, {"quantity": "the wurtzite phase's gap, in eV", "methods_and_checks": ["DFT, from structures that the learned potential PET-MAD proposed. Each semilocal functional has its own relaxations, and any other method is a single point on those of r²SCAN+rVV10. The gap counts a defect's level. The nearest checks against measurements follow. The HSE06 gap, against AlScN, AlBN, AlYN and ZnMgO films: 12% off on 13 values (mark 10%); the changes are 39% off; 7 of 8 go the right way. This missed our marks."], "members": [{"member": "Zr", "r²SCAN+rVV10": 2.43, "r²SCAN": 2.49, "PBEsol": 2.02, "LDA": 1.97, "HSE06": 3.18}, {"member": "Hf", "r²SCAN+rVV10": 2.53, "r²SCAN": 2.57, "PBEsol": 2.06, "LDA": 2.14, "HSE06": 3.3}, {"member": "Si", "r²SCAN+rVV10": 3.18, "r²SCAN": 3.18, "PBEsol": 2.63, "LDA": 2.85, "HSE06": 4.08}, {"member": "Ge", "r²SCAN+rVV10": 2.33, "r²SCAN": 2.33, "PBEsol": 1.83, "LDA": 2.02, "HSE06": 3.22}, {"member": "Sn", "r²SCAN+rVV10": 1.45, "r²SCAN": 1.46, "PBEsol": 1.02, "LDA": 1.13, "HSE06": 2.25}], "agreement": {"margin": 0.03, "all methods": {"on_each_member's_sign": {"agree": 5, "disagree": 0}, "on_each_pair's_order": {"agree": 9, "disagree": 1}}, "r²SCAN against r²SCAN+rVV10": {"on_each_member's_sign": {"agree": 5, "disagree": 0}, "on_each_pair's_order": {"agree": 10, "disagree": 0}, "mean_difference": 0.022, "mean_absolute_difference_as_percent_of_the_mean_size": 0.9, "mean_absolute_difference_in_changes_between_members_as_percent_of_their_mean_size": 4.4}, "PBEsol against r²SCAN+rVV10": {"on_each_member's_sign": {"agree": 5, "disagree": 0}, "on_each_pair's_order": {"agree": 10, "disagree": 0}, "mean_difference": -0.472, "mean_absolute_difference_as_percent_of_the_mean_size": 19.8, "mean_absolute_difference_in_changes_between_members_as_percent_of_their_mean_size": 9.6}, "LDA against r²SCAN+rVV10": {"on_each_member's_sign": {"agree": 5, "disagree": 0}, "on_each_pair's_order": {"agree": 9, "disagree": 1}, "mean_difference": -0.362, "mean_absolute_difference_as_percent_of_the_mean_size": 15.2, "mean_absolute_difference_in_changes_between_members_as_percent_of_their_mean_size": 10.1}, "HSE06 against r²SCAN+rVV10": {"on_each_member's_sign": {"agree": 5, "disagree": 0}, "on_each_pair's_order": {"agree": 9, "disagree": 1}, "mean_difference": 0.822, "mean_absolute_difference_as_percent_of_the_mean_size": 34.5, "mean_absolute_difference_in_changes_between_members_as_percent_of_their_mean_size": 11.5}}}, {"quantity": "the barrier to uniform reversal by the layered hexagonal structure, in meV per formula unit", "methods_and_checks": ["DFT, from structures that the learned potential PET-MAD proposed. Each semilocal functional has its own relaxations, and any other method is a single point on those of r²SCAN+rVV10. A barrier is its top over the starting state, so it leaves out the larger climb from any lower structure on the way. Barriers have no measured values. The nearest checks against measurements follow, for r²SCAN+rVV10. The steepest slope of a uniform reversal's energy against its polarisation, in stress-free cells, against alloy films' coercive fields: 4.0 times as large on 9 values (mark 50%). This missed our marks. In clamped AlScN it's 6 times. Films switch by nuclei and moving walls. That slope's relative changes, against those of coercive fields: the changes are 39% off; 12 of 14 go the right way. This met our marks."], "members": [{"member": "Zr", "r²SCAN+rVV10": 219.5, "r²SCAN": 221.6, "PBEsol": 201.7, "LDA": 209.5, "HSE06": 216.1}, {"member": "Hf", "r²SCAN+rVV10": 220.3, "r²SCAN": 223.2, "PBEsol": 204.2, "LDA": 211.7, "HSE06": 218.8}, {"member": "Si", "r²SCAN+rVV10": 487.5, "r²SCAN": 486.5, "PBEsol": 456.9, "LDA": 471.6, "HSE06": 484.0}, {"member": "Ge", "r²SCAN+rVV10": 463.9, "r²SCAN": 462.7, "PBEsol": 438.7, "LDA": 455.1, "HSE06": 461.0}, {"member": "Sn", "r²SCAN+rVV10": 354.1, "r²SCAN": 352.5, "PBEsol": 342.7, "LDA": 356.6, "HSE06": 354.0}], "agreement": {"margin": 2.0, "all methods": {"on_each_member's_sign": {"agree": 5, "disagree": 0}, "on_each_pair's_order": {"agree": 9, "disagree": 0, "too_close_to_tell": 1}}, "r²SCAN against r²SCAN+rVV10": {"on_each_member's_sign": {"agree": 5, "disagree": 0}, "on_each_pair's_order": {"agree": 9, "disagree": 0, "too_close_to_tell": 1}, "mean_difference": 0.24, "mean_absolute_difference_as_percent_of_the_mean_size": 0.5, "mean_absolute_difference_in_changes_between_members_as_percent_of_their_mean_size": 1.6}, "PBEsol against r²SCAN+rVV10": {"on_each_member's_sign": {"agree": 5, "disagree": 0}, "on_each_pair's_order": {"agree": 9, "disagree": 0, "too_close_to_tell": 1}, "mean_difference": -20.2, "mean_absolute_difference_as_percent_of_the_mean_size": 5.8, "mean_absolute_difference_in_changes_between_members_as_percent_of_their_mean_size": 6.1}, "LDA against r²SCAN+rVV10": {"on_each_member's_sign": {"agree": 5, "disagree": 0}, "on_each_pair's_order": {"agree": 9, "disagree": 0, "too_close_to_tell": 1}, "mean_difference": -8.16, "mean_absolute_difference_as_percent_of_the_mean_size": 2.6, "mean_absolute_difference_in_changes_between_members_as_percent_of_their_mean_size": 4.9}, "HSE06 against r²SCAN+rVV10": {"on_each_member's_sign": {"agree": 5, "disagree": 0}, "on_each_pair's_order": {"agree": 9, "disagree": 0, "too_close_to_tell": 1}, "mean_difference": -2.28, "mean_absolute_difference_as_percent_of_the_mean_size": 0.7, "mean_absolute_difference_in_changes_between_members_as_percent_of_their_mean_size": 1.1}}}, {"quantity": "the barrier on the lowest free path found, in meV per formula unit", "methods_and_checks": ["DFT, from structures that the learned potential PET-MAD proposed. Each semilocal functional has its own relaxations, and any other method is a single point on those of r²SCAN+rVV10. A barrier is its top over the starting state, so it leaves out the larger climb from any lower structure on the way. On a free path the rows of atoms needn't reverse in step, so its barrier depends on the cell's size. The main method is r²SCAN+rVV10. The other methods have only the saddle that is highest in the main one. Barriers have no measured values. The nearest checks against measurements follow, for r²SCAN+rVV10. The steepest slope of a uniform reversal's energy against its polarisation, in stress-free cells, against alloy films' coercive fields: 4.0 times as large on 9 values (mark 50%). This missed our marks. In clamped AlScN it's 6 times. Films switch by nuclei and moving walls. That slope's relative changes, against those of coercive fields: the changes are 39% off; 12 of 14 go the right way. This met our marks."], "members": [{"member": "Zr", "r²SCAN+rVV10": 63.9, "r²SCAN": 60.3, "PBEsol": 61.7, "LDA": 64.8, "HSE06": 59.1}, {"member": "Hf", "r²SCAN+rVV10": 64.4, "r²SCAN": 61.1, "PBEsol": 61.8, "LDA": 65.0, "HSE06": 58.0}, {"member": "Si", "r²SCAN+rVV10": 96.1, "r²SCAN": 90.6, "PBEsol": 92.3, "LDA": 98.4, "HSE06": 88.8}, {"member": "Ge", "r²SCAN+rVV10": 102.3, "r²SCAN": 96.5, "PBEsol": 97.4, "LDA": 104.3, "HSE06": 93.8}, {"member": "Sn", "r²SCAN+rVV10": 91.6, "r²SCAN": 84.9, "PBEsol": 88.7, "LDA": 95.0, "HSE06": 82.6}], "agreement": {"margin": 2.0, "all methods": {"on_each_member's_sign": {"agree": 5, "disagree": 0}, "on_each_pair's_order": {"agree": 9, "disagree": 0, "too_close_to_tell": 1}}, "r²SCAN against r²SCAN+rVV10": {"on_each_member's_sign": {"agree": 5, "disagree": 0}, "on_each_pair's_order": {"agree": 9, "disagree": 0, "too_close_to_tell": 1}, "mean_difference": -4.98, "mean_absolute_difference_as_percent_of_the_mean_size": 6.0, "mean_absolute_difference_in_changes_between_members_as_percent_of_their_mean_size": 8.3}, "PBEsol against r²SCAN+rVV10": {"on_each_member's_sign": {"agree": 5, "disagree": 0}, "on_each_pair's_order": {"agree": 9, "disagree": 0, "too_close_to_tell": 1}, "mean_difference": -3.28, "mean_absolute_difference_as_percent_of_the_mean_size": 3.9, "mean_absolute_difference_in_changes_between_members_as_percent_of_their_mean_size": 6.1}, "LDA against r²SCAN+rVV10": {"on_each_member's_sign": {"agree": 5, "disagree": 0}, "on_each_pair's_order": {"agree": 9, "disagree": 0, "too_close_to_tell": 1}, "mean_difference": 1.84, "mean_absolute_difference_as_percent_of_the_mean_size": 2.2, "mean_absolute_difference_in_changes_between_members_as_percent_of_their_mean_size": 6.5}, "HSE06 against r²SCAN+rVV10": {"on_each_member's_sign": {"agree": 5, "disagree": 0}, "on_each_pair's_order": {"agree": 9, "disagree": 0, "too_close_to_tell": 1}, "mean_difference": -7.2, "mean_absolute_difference_as_percent_of_the_mean_size": 8.6, "mean_absolute_difference_in_changes_between_members_as_percent_of_their_mean_size": 9.7}}}, {"quantity": "the polarisation that reverses by the layered hexagonal structure, in μC/cm²", "methods_and_checks": ["DFT, from structures that the learned potential PET-MAD proposed. Each semilocal functional has its own relaxations, and any other method is a single point on those of r²SCAN+rVV10. The nearest checks against measurements follow, for r²SCAN+rVV10. The polarisation, against the remanent one of AlScN, AlBN, AlYN, AlGdN, GaScN and ZnMgO films: 7% off on 15 values (mark 10%); the changes are 37% off; 6 of 6 go the right way. This met our marks."], "members": [{"member": "Zr", "r²SCAN+rVV10": 107.4, "r²SCAN": 107.5, "PBEsol": 106.4, "LDA": 107.6}, {"member": "Hf", "r²SCAN+rVV10": 109.4, "r²SCAN": 109.5, "PBEsol": 108.7, "LDA": 110.0}, {"member": "Si", "r²SCAN+rVV10": 147.1, "r²SCAN": 146.5, "PBEsol": 146.8, "LDA": 149.5}, {"member": "Ge", "r²SCAN+rVV10": 143.0, "r²SCAN": 142.3, "PBEsol": 142.7, "LDA": 145.5}, {"member": "Sn", "r²SCAN+rVV10": 132.5, "r²SCAN": 131.8, "PBEsol": 132.7, "LDA": 135.2}], "agreement": {"margin": 0.3, "all methods": {"on_each_member's_sign": {"agree": 5, "disagree": 0}, "on_each_pair's_order": {"agree": 10, "disagree": 0}}, "r²SCAN against r²SCAN+rVV10": {"on_each_member's_sign": {"agree": 5, "disagree": 0}, "on_each_pair's_order": {"agree": 10, "disagree": 0}, "mean_difference": -0.36, "mean_absolute_difference_as_percent_of_the_mean_size": 0.3, "mean_absolute_difference_in_changes_between_members_as_percent_of_their_mean_size": 2.1}, "PBEsol against r²SCAN+rVV10": {"on_each_member's_sign": {"agree": 5, "disagree": 0}, "on_each_pair's_order": {"agree": 10, "disagree": 0}, "mean_difference": -0.42, "mean_absolute_difference_as_percent_of_the_mean_size": 0.4, "mean_absolute_difference_in_changes_between_members_as_percent_of_their_mean_size": 2.5}, "LDA against r²SCAN+rVV10": {"on_each_member's_sign": {"agree": 5, "disagree": 0}, "on_each_pair's_order": {"agree": 10, "disagree": 0}, "mean_difference": 1.68, "mean_absolute_difference_as_percent_of_the_mean_size": 1.3, "mean_absolute_difference_in_changes_between_members_as_percent_of_their_mean_size": 6.1}}}]}